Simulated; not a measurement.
{"formula": "Y5GeP4", "space_group": "I4/m", "property": "orbital make-up of the electronic states", "method": {"name": "r²SCAN, with Löwdin's projections of the states", "program": "our DFT code", "known_error": "In our tests on 61 crystals, our DFT code and VASP agreed within 0.05 eV on a centre and 1 point on a share nine times in ten, but another choice of orbitals often changes a share by 10 to 60% of itself, and typically moves a centre by 0.1 eV, or by 0.3 for an early metal's d and 0.7 for a metal's p."}, "notes": ["Our DFT code projects the states on free atoms' orbitals, made orthogonal by Löwdin's method, and our own script averages over energy, so counts and shares are approximate.", "A shell's centre is the mean energy of the middle 80% of its filled states, over all its element's atoms, and its marks are the means around their 10% and 90% points. Its count includes its share of the bonds, so a formally empty shell has one too.", "Energies are from the Fermi level, and states are counted down to −17 eV. A shell may have gaps between its marks, so its centre is a mean and needn't be a level. Weight in a distant band can pull a mark far out, and the centre too.", "Densities of states are of both spins, and are converged to about 5%, except beside narrow peaks and in dips. Those at the Fermi level are averaged over about 0.1 eV, so beside a steep edge they take in its tail.", "The rest of the states lies in shells that aren't named, such as most elements' outer s, or in no orbital, as between the atoms. Most metals' empty p shells aren't projected on, so their neighbours' counts and shares take in part of that weight.", "The d shell of Y is wide enough to take in part of the neighbours' states, so its weight in the filled states and at the Fermi level can be too high."], "structure": {"cell": {"a": 9.048, "c": 5.704}, "sites": [["Y", "2a", 0, 0, 0], ["Y", "8h", 0.1938, 0.3968, 0], ["Ge", "2b", 0, 0, 0.5], ["P", "8h", 0.1005, 0.6999, 0]], "relaxed_in": "r²SCAN", "starting_structure": "a calculated one from the Alexandria database"}, "values": {"filled_shells": {"Y 4d": {"electrons_per_atom": 2.0, "centre_eV": null, "lower_mark_eV": null, "upper_mark_eV": -0.5}, "Ge 4s": {"electrons_per_atom": 1.4, "centre_eV": -7.56, "lower_mark_eV": -7.8, "upper_mark_eV": -6.5}, "Ge 4p": {"electrons_per_atom": 3.1, "centre_eV": -1.01, "lower_mark_eV": -2.9, "upper_mark_eV": -0.2}, "P 3p": {"electrons_per_atom": 4.0, "centre_eV": -2.05, "lower_mark_eV": -3.2, "upper_mark_eV": -1.0}}, "states_at_the_fermi_level_per_eV_per_atom": 0.37, "mean_states_per_eV_per_atom_in_ranges_from_the_fermi_level": {"−1.5 to 0 eV": 0.64, "−0.3 to 0 eV": 0.46, "0 to 0.3 eV": 0.25, "0 to 1.5 eV": 0.16}, "shares_at_the_fermi_level_percent": {"Ge 4p": 37, "Y 4d": 35, "P 3p": 25, "the rest": 3}, "states_at_the_fermi_level_per_eV_per_atom_of_its_element": {"Y 4d": 0.26, "Ge 4s": 0.005, "Ge 4p": 1.37, "P 3p": 0.23}}, "ground_state": {"method": "r²SCAN", "program": "our DFT code", "energy_above_hull_meV_per_atom": 66, "magnetic_order": "none"}, "notes_on_the_results": {"notes": ["Part of Y 4d lies far down, among the s bands, which pull its lower mark down to −8.3 eV, and can pull its centre too, which comes out at −2.38 eV, so neither is given as a value.", "Within 1.5 eV of the Fermi level the density of states, per eV and atom and averaged over about 0.1 eV, is highest (1.27) at the lower end of that range. Within 1.5 eV of the Fermi level it is lowest (0.11) at +0.55 eV."]}, "run_times": {"this_property": ["Our DFT code, r²SCAN single point with density of states (10 atoms, 8×8×8 k-mesh, 14×14×14 k-mesh for the density of states): 34 s on 16 vCPUs (AMD EPYC)."]}}